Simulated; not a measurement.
{"formula": "Ba", "space_group": "Im-3m", "property": "relaxed structure and ground state", "method": {"name": "r²SCANh", "program": "dft", "in_general": "The crystal is relaxed with density functional theory in a plane-wave PAW code, using r²SCANh, a hybrid of r²SCAN with a tenth of exact exchange, with spin. DFT starts from a learned potential's guess (PET-MAD or PET-OMat) where that lies near the starting structure, and from the starting structure too where the guess goes far. A few collinear magnetic orders are tried wherever a moment survives, and the relaxation keeps the starting symmetry unless such an order lowers it. All this is at 0 K, for perfectly ordered crystals, without zero-point energy, spin–orbit coupling, a Hubbard U or long-range dispersion forces. Here r²SCAN relaxes each crystal first and searches its magnetic orders. r²SCANh then relaxes it again on a coarser k-mesh, and its energy is corrected to the usual mesh by the change that r²SCAN shows between the two. That leaves an error of about 2 meV per atom in an insulator, and up to 20 in a metal. Where both functionals give a crystal no moments and a gap of over 0.15 eV, and r²SCAN shows that the coarser mesh displaces its structure, that is corrected in the same way."}, "notes": ["r²SCANh began from r²SCAN's result, and ran on a coarser k-mesh. Its energy is corrected to the usual mesh by the change that r²SCAN shows between the two, which in a metal leaves it uncertain by 5 to 20 meV per atom."], "structure": {"cell": {"a": 5.107}, "sites": [["Ba", "2a", 0, 0, 0]], "relaxed_in": "r²SCANh", "starting_structure": "a measured one from the Crystallography Open Database", "before_relaxation": {"space_group": "Im-3m", "cell": {"a": 5.025}, "sites": [["Ba", "2a", 0, 0, 0]]}}, "values": {"volume_Å3_per_atom": 66.6, "density_g_per_cm3": 3.42, "formation_energy_eV_per_atom": 0.0, "band_gap_eV": 0.0, "magnetic_order": "none"}, "measured": ["Measured at 300 K: a = 5.025 Å (Wyckoff, Crystal Structures, volume 1, 1963; COD 9008529). The relaxed volume is 5.0% larger."], "notes_on_the_results": {"notes": ["Relaxed Ba: space group Im-3m, 1 atom in the primitive cell, 66.60 Å³ per atom, 3.42 g/cm³", "Neighbours: Ba has 14 Ba (8 at 4.42 and 6 at 5.11 Å).", "Formation energy: 0.000 eV per atom, from bcc Ba (space group Im-3m).", "Magnetism: no moments.", "r²SCAN had relaxed the crystal to 65.05 Å³ per atom.", "Band gap (r²SCANh): none, so it is a metal."]}, "run_times": {"this_calculation": ["r²SCAN single point, 3 runs (1 atom): from 1 s (9×9×9 k-mesh) to 3 s (6×6×6 k-mesh, spin-polarised) on 4 vCPUs, summing to 6 s.", "r²SCAN relaxation, 2 runs (1 atom): 9 s (15×15×15 k-mesh, 4 steps) and 10 s (12×12×12 k-mesh, 6 steps) on 4 vCPUs (Intel Xeon).", "r²SCANh relaxation (1 atom, 9×9×9 k-mesh, 4 steps): 50 s on 16 vCPUs (Intel Xeon).", "Together these used 15 vCPU-minutes."]}}